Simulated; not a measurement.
{"formula": "Mn2MoGa", "space_group": "P4/mmm", "property": "electric field gradients and quadrupole couplings", "method": {"name": "r²SCAN", "program": "dft", "known_error": "In our tests on 74 crystals, none a known magnet or with a U, 83 quadrupole couplings lay typically 10% from the measured ones, but small ones can be far off, and in four salts with nearly degenerate d orbitals Fe's Mössbauer splittings were mostly 1.6 to 3 times too large."}, "notes": ["The gradients are for atoms at rest. Vzz is the tensor's principal value of largest size. A coupling is the size of eQVzz/h, for the isotope's tabulated quadrupole moment Q (Stone, IAEA, INDC(NDS)-0833, 2021).", "The gradients are those of the magnetic state, whose order, uneven filling of the orbitals or slight distortion can give a site a gradient or an asymmetry that the structure's symmetry forbids. Where it makes a site's atoms differ, the largest is given. An NQR line leaves out the hyperfine field of that order, which would split it.", "The remaining notes are on the crystal's structure and ground state.", "r²SCAN can give a metal moments that are too large, or that the real one lacks, and can choose the wrong order.", "r²SCAN's large moments on Mn made several metals' volumes over 5% too large in our tests."], "caution": "Some of these results are doubtful; see the notes after them.", "structure": {"cell": {"a": 3.164, "c": 5.806}, "sites": [["Mn", "2g", 0, 0, 0.2464], ["Mo", "1c", 0.5, 0.5, 0], ["Ga", "1d", 0.5, 0.5, 0.5]], "relaxed_in": "r²SCAN", "starting_structure": "a calculated one from the Alexandria database"}, "values": {"sites": {"Mn": {"Vzz_1e21_V_per_m2": -1.66, "asymmetry": 0.0, "isotope": "55Mn", "quadrupole_coupling_size_MHz": 13.2, "highest_NQR_line_MHz": 3.96}, "Mo": {"Vzz_1e21_V_per_m2": 5.7, "asymmetry": 0.0, "isotope": "95Mo", "quadrupole_coupling_size_MHz": 3.03, "highest_NQR_line_MHz": 0.91}, "Ga": {"Vzz_1e21_V_per_m2": -6.76, "asymmetry": 0.0, "Vzz_axis": "along c (towards a neighbouring Mo)", "isotope": "69Ga", "quadrupole_coupling_size_MHz": 27.9, "highest_NQR_line_MHz": 14.0}}}, "ground_state": {"method": "r²SCAN", "program": "dft", "energy_above_hull_meV_per_atom": 119, "magnetic_order": "ferrimagnetic"}, "notes_on_the_results": {"notes": ["By Löwdin's projections, Ga's p orbital along the axis of Vzz holds 1.05 electrons, and the two across it 0.86 each on average. These counts move charge from anions to cations, so they compare only between sites with like neighbours, and to about 0.03 electron. In our tests an imbalance of under 0.2 electron followed the gradient poorly.", "At Mn and Mo, a coarser mesh of k-points may change the gradient by up to a quarter, or by 0.04 × 10²¹ V/m² where it is small.", "The remaining notes are on the crystal's structure and ground state.", "Another structure of this formula, one built by analogy in space group Fm-3m, lies 11 meV per atom below the crystal."]}, "run_times": {"this_property": ["r²SCAN single point with electric field gradients, 2 runs (4 atoms, spin-polarised): 31 s (6,480 k-points) and 38 s (16,848 k-points) on 16 vCPUs.", "r²SCAN single point (4 atoms, 3,888 k-points, spin-polarised): 33 s on 4 vCPUs (AMD EPYC).", "Together these used 21 vCPU-minutes."]}}